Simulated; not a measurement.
{"formula": "NpCo2B6", "space_group": "Immm", "property": "magnetic ground state among collinear orders", "method": {"name": "r²SCAN", "program": "dft", "known_error": "On compounds of Ce, Yb and the actinides in our tests, it told rightly whether a magnet has a net moment or is an antiferromagnet in 29 of 41, and gave moments to 30 of 43 that have no magnetic order."}, "notes": ["The moments are spins alone, and a site's is that within a sphere whose radius is about 0.4 of its atom's shortest bond.", "A label such as B2 counts that element's sites, in the structure's order.", "The values with spin–orbit coupling rest on a further run, with no atom moved and the spins started along c. All the others leave it out. A small change in an actinide's spin doesn't show that the coupling matters little.", "A partly filled 5f shell has several states in r²SCAN, and a calculation can end in one that is up to 0.1 eV per atom above the lowest, with another gap and another ranking of the magnetic orders. In our tests, r²SCAN's volumes for metals with moments on uranium, plutonium or americium ran from 6% too small to 15% too large.", "The moments on neptunium are the spins alone, without the orbital moment, which opposes the spin and is usually as large or larger. The real moments on neptunium, and their order, may be quite different, and in many such metals they vanish.", "The fillings of the 5f orbitals in these states weren't compared, so some of the difference between them may not be a coupling of the spins.", "DFT can miss strong correlation in the 5f bands of neptunium, so the real states at the Fermi level may be quite different.", "r²SCAN can give a metal moments that are too large, or that the real one lacks, and can choose the wrong order."], "caution": "Some of these results are doubtful; see the notes after them.", "structure": {"cell": {"a": 3.132, "b": 6.14, "c": 8.206}, "sites": [["Np", "2a", 0, 0, 0], ["Co", "4j", 0.5, 0, 0.343], ["B", "4h", 0, 0.1443, 0.5], ["B", "8l", 0, 0.2368, 0.3043]], "relaxed_in": "r²SCAN", "starting_structure": "a calculated one from the Open Quantum Materials Database"}, "values": {"magnetic_order": "antiferromagnetic", "kind_of_order_is_decided_in_this_method": true, "net_moment_μB_per_formula_unit": 0.0, "site_moments_μB": {"Np": [3.07, -3.07], "Co": [0.03, -0.03], "B2": [0.03, -0.03, 0.0]}, "with_spin_orbit": {"sizes_of_spin_moments_μB": {"Np": 2.87}}, "without_it_on_the_same_k_points": {"sizes_of_spin_moments_μB": {"Np": 3.07}}, "list_of_orders": [{"order": "the ground state's order (spins opposed in half of the Np–Np pairs at 3.14 Å, 1/4 at 5.36 Å and none at 6.14 Å)", "energy_meV_per_magnetic_atom": -34}, {"order": "spins opposed in none of the Np–Np pairs at 3.14 Å, half at 5.36 Å and all at 6.14 Å", "energy_meV_per_magnetic_atom": -25}, {"order": "spins opposed in none of the Np–Np pairs at 3.14 Å, all at 5.36 Å and none at 6.14 Å", "energy_meV_per_magnetic_atom": -5.1}, {"order": "spins opposed in all of the Np–Np pairs at 3.14 Å, half at 5.36 Å and all at 6.14 Å", "energy_meV_per_magnetic_atom": -0.9}, {"order": "parallel spins", "energy_meV_per_magnetic_atom": 0}]}, "ground_state": {"method": "r²SCAN", "program": "dft", "energy_above_hull_meV_per_atom": 0}, "notes_on_the_results": {"notes": ["By their coarse meshes of k-points, the list's energies can be several meV off.", "Spins are opposed in half of the Np–Np pairs at 3.13 Å. The spins form (101) layers 2.9 Å apart, two up and two down.", "This is the lowest state found from seven collinear starts. The list's distances and energies, per Np, are from rougher runs with fewer k-points, on the structure relaxed from parallel spins. With the two compared states relaxed and with the full k-points, this state lies 38 meV per Np below parallel spins. The list leaves out further states, from +8.9 up.", "In its magnetic order, a distortion shifts atoms by up to 0.01 Å, which is averaged out in the structure that is given."]}}